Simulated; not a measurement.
{"formula": "Ag3BiF7", "space_group": "Cm", "property": "phonon spectrum", "method": {"name": "harmonic phonons by finite displacements in r²SCAN", "program": "Our DFT code for the forces and phonopy 4.13 for the interpolation, with our own scripts for the force constants and sums", "known_error": "In our tests of r²SCAN, 11 of 136 crystals with a measured structure had an imaginary mode, and in 7 crystals whose lowest mode was at 20i to 73i cm⁻¹, VASP's lay within 9 cm⁻¹ of it."}, "notes": ["The zone's boundary is listed only where a wave doubles the cell.", "A negative frequency is an imaginary one.", "Wavevectors q are in the reciprocal axes of the conventional cell. After ≡ comes the shortest equivalent one.", "The vibrations are calculated without spin–orbit coupling, which can shift them with such heavy atoms.", "The remaining notes are on the crystal's structure and ground state.", "r²SCAN can choose the wrong magnetic order, or give one to a crystal that really has none."], "caution": "Some of these results are doubtful; see the notes after them.", "values": {"has_imaginary_modes": null, "highest_frequency_cm-1": 447, "optical_frequencies_at_gamma_cm-1": [36, 48, 71, 76, 80, 82, 93, 103, 112, 119, 120, 141, 152, 157, 163, 163, 174, 190, 204, 216, 219, 232, 248, 257, 266, 280, 347, 384, 394, 440], "frequencies_at_zone_boundary_cm-1": {"q = (0, 0, 1/2)": [-5, 33, 33, 52, 55, 59, 73, 82, 83, 94, 99, 103, 110, 115, 138, 142, 150, 163, 172, 192, 210, 210, 225, 239, 255, 259, 262, 285, 320, 325, 390, 398, 442], "q = (1/2, 1/2, 1/2)": [27, 36, 51, 53, 57, 59, 68, 70, 88, 100, 109, 115, 119, 125, 145, 150, 161, 164, 166, 172, 188, 205, 218, 225, 239, 259, 274, 280, 330, 347, 379, 390, 447], "q = (1, 0, 0) ≡ (0, 1, 0)": [28, 38, 43, 57, 60, 62, 69, 70, 86, 106, 108, 121, 121, 130, 151, 159, 169, 173, 191, 192, 197, 203, 207, 222, 246, 247, 260, 291, 294, 331, 388, 393, 438], "q = (1/2, 1/2, 0)": [32, 37, 41, 49, 54, 61, 63, 86, 92, 97, 104, 114, 126, 133, 137, 147, 154, 163, 175, 181, 194, 206, 210, 220, 230, 264, 276, 280, 330, 343, 375, 392, 441], "q = (1, 0, 1/2)": [32, 33, 42, 53, 58, 66, 74, 74, 88, 96, 101, 112, 129, 131, 140, 140, 156, 172, 176, 186, 200, 213, 216, 236, 244, 250, 255, 273, 304, 330, 390, 394, 443]}, "dispersion_cm-1": {"(ζ, 0, 0)": {"ζ = 0": [0, 0, 0, 36, 48, 71, 76, 80, 82, 93, 103, 112, 119, 120, 141, 152, 157, 163, 163, 174, 190, 204, 216, 219, 232, 248, 257, 266, 280, 347, 384, 394, 440], "ζ = 1/2*": [15, 29, 41, 46, 59, 63, 71, 77, 80, 103, 103, 114, 122, 125, 139, 150, 162, 166, 172, 191, 195, 206, 214, 225, 245, 253, 265, 272, 292, 339, 387, 395, 441], "ζ = 1": [28, 38, 43, 57, 60, 62, 69, 70, 86, 106, 108, 121, 121, 130, 151, 159, 169, 173, 191, 192, 197, 203, 207, 222, 246, 247, 260, 291, 294, 331, 388, 393, 438]}, "(0, ζ, 0)": {"ζ = 0": [0, 0, 0, 36, 48, 71, 76, 80, 82, 93, 103, 112, 119, 120, 141, 152, 157, 163, 163, 174, 190, 204, 216, 219, 232, 248, 257, 266, 280, 347, 384, 394, 440], "ζ = 1/3*": [-20, 32, 41, 47, 52, 63, 73, 77, 83, 91, 98, 114, 120, 130, 133, 148, 160, 165, 172, 184, 188, 195, 208, 225, 234, 252, 271, 276, 305, 346, 375, 395, 441], "ζ = 1/2*": [-10, 41, 43, 49, 57, 61, 72, 76, 84, 90, 100, 113, 126, 129, 138, 147, 163, 168, 178, 182, 188, 196, 210, 220, 239, 254, 275, 279, 323, 346, 374, 391, 441], "ζ = 1": [28, 38, 43, 57, 60, 62, 69, 70, 86, 106, 108, 121, 121, 130, 151, 159, 169, 173, 191, 192, 197, 203, 207, 222, 246, 247, 260, 291, 294, 331, 388, 393, 438]}, "(0, 0, ζ)": {"ζ = 0": [0, 0, 0, 36, 48, 71, 76, 80, 82, 93, 103, 112, 119, 120, 141, 152, 157, 163, 163, 174, 190, 204, 216, 219, 232, 248, 257, 266, 280, 347, 384, 394, 440], "ζ = 1/4": [15, 21, 31, 45, 54, 65, 68, 83, 83, 92, 100, 108, 111, 129, 136, 138, 157, 162, 169, 193, 209, 214, 216, 217, 249, 256, 271, 280, 321, 336, 393, 396, 441], "ζ = 1/2": [-5, 33, 33, 52, 55, 59, 73, 82, 83, 94, 99, 103, 110, 115, 138, 142, 150, 163, 172, 192, 210, 210, 225, 239, 255, 259, 262, 285, 320, 325, 390, 398, 442]}}, "density_of_states": {"bin_width_cm-1": 25, "percent_of_modes": [2, 9, 11, 9, 9, 9, 9, 6, 8, 5, 5, 5, 1, 4, 0, 6, 0, 3], "percent_imaginary": 0.4}, "mean_frequency_cm-1": null, "zero_point_energy_meV_per_atom": null, "vibrational_entropy_J_per_K_mol_atoms": null, "isochoric_heat_capacity_J_per_K_mol_atoms": null}, "structure": {"cell": {"a": 7.962, "b": 7.844, "c": 6.838, "beta": 126.21}, "sites": [["Ag", "2a", 0, 0, 0], ["Ag", "4b", 0.0131, 0.2405, 0.5023], ["Bi", "2a", 0.5306, 0, 0.9719], ["F", "2a", 0.2182, 0, 0.8634], ["F", "2a", 0.5811, 0, 0.6328], ["F", "2a", 0.9181, 0, 0.2888], ["F", "4b", 0.0873, 0.2947, 0.2296], ["F", "4b", 0.4001, 0.2482, 0.7408]], "relaxed_in": "r²SCAN", "starting_structure": "a calculated one from the Alexandria database"}, "ground_state": {"method": "r²SCAN", "program": "our DFT code", "energy_above_hull_meV_per_atom": 39, "magnetic_order": "antiferromagnetic", "kind_of_order_is_decided_in_this_method": false}, "notes_on_the_results": {"notes": ["The force constants are from frozen waves at 6 distinct wavevectors, on a superlattice that is at least 11 Å across. One more wave was calculated, where the interpolation was imaginary. 2 further waves were calculated apart, and the interpolation doesn't use them.", "No Born charges could be had, so the LO–TO splitting is left out near Γ, and the top of each band of modes may be too low. So may the highest frequency, and any gap between the bands may be too wide or not be real.", "It isn't settled whether any mode is imaginary. The lowest calculated mode is 5i cm⁻¹ at q = (0, 0, 1/2). That mode's stiffness is within the calculation's noise of zero. It has 59% of its kinetic energy on Ag and 39% on F. F moves furthest.", "The sums over the modes don't count as values, since they need every mode to be real, which is in doubt. With every imaginary mode, which is 0.4% of all, taken as a real one of the same size, the sums over the zone give a mean frequency of 175 cm⁻¹, a zero-point energy of 32.6 meV per atom, and at 298 K an entropy of 36.0 and a heat capacity of 23.1 J/(K·mol of atoms). The lowest gap in the spectrum runs from 347 to 373 cm⁻¹.", "The forces are those of its calculated antiferromagnetic order at 0 K.", "The dispersion's lines are in the reciprocal axes of the conventional cell, and run from Γ up to the wave that doubles the primitive cell. A point with * is interpolated, which is least sure for the lowest branches, and can make a real mode imaginary. A mode with * that lies below the lowest calculated one may be the interpolation's own error. Here the interpolation may well make the lowest modes too soft. Without the LO–TO splitting, its longitudinal modes may be too low at ζ = 0, and any interpolated point is less sure.", "The remaining notes are on the crystal's structure and ground state.", "The magnetic order is undecided, since the lowest states are too close to rank with confidence.", "The gap depends on the order: in r²SCAN and on the same k-points, another state, with a net moment of 1.0 μB per formula unit, has a gap that is 0.18 eV narrower.", "Without a U, the gap in r²SCAN of a compound with moments on an open d shell can be several times too narrow."]}, "run_times": {"this_property": ["Our DFT code, r²SCAN single point, 201 runs (spin-polarised): from 32 s (22 atoms, 144 k-points) to 6.9 min (110 atoms, 36 k-points) on 16 vCPUs, summing to 7.2 h.", "Our DFT code, r²SCAN single point, 18 runs (110 atoms, 36 k-points, spin-polarised): 2.3 to 7.7 min each on 32 vCPUs, summing to 81 min.", "Our DFT code, PBEsol+U single point, 4 runs (22 atoms, spin-polarised): from 11 s (16 k-points, light settings) to 24 s (30 k-points) on 4 vCPUs (AMD EPYC), summing to 75 s.", "Our DFT code, PBEsol+U single point (22 atoms, 128 k-points, spin-polarised): 29 s on 16 vCPUs (AMD EPYC).", "Our DFT code, PBEsol+U search for the lowest filling of the orbitals, 2 runs (22 atoms, 8 k-points, spin-polarised, light settings): 16 to 28 s each on 4 vCPUs (AMD EPYC).", "Our DFT code, PBEsol+U relaxation, 3 runs (22 atoms, spin-polarised): from 32 s (75 k-points, 5 steps) to 37 s (64 k-points, 9 steps) on 16 vCPUs (AMD EPYC), summing to 1.7 min.", "Our DFT code, PBEsol+U single point with band energies, 2 runs (22 atoms, 120 k-points, spin-polarised): 39 s (bands at 30 k-points) and 78 s (bands at 134 k-points) on 16 vCPUs (AMD EPYC).", "phonopy, phonon spectrum and thermal properties from given force constants (11 atoms): 2 s on 4 vCPUs (AMD EPYC).", "phonopy, phonon density of states from given force constants (11 atoms): 3 s on 4 vCPUs (AMD EPYC).", "phonopy, phonon dispersion from given force constants (11 atoms): 2 s on 4 vCPUs (AMD EPYC).", "Together these used 159 vCPU-hours."]}}